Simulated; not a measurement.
{"reaction": "[B(OH)₃] + C₂H₂O₄ ⇌ [B(C₂O₄)(OH)(H₂O)] + H₂O", "what": "Exchange of hydroxide, oxide or water for C₂H₂O₄, to give B(III) with 1 × oxalate, at a net charge of 0", "ligand": {"name": "oxalate", "as_a_neutral_molecule": "C₂H₂O₄", "SMILES_without_its_movable_protons,_and_with_its_donors_numbered": "[O-:1]C(=[O:2])C([O-:3])=[O:4]"}, "about": "An equilibrium in water at 25 °C and infinite dilution, of the sort that decides what wet etches, cleans and polishes dissolve and keep in solution. A complex here has one central atom, and is given in its lowest form found, with whatever number of bound waters that has. Ions and ligands are crossed to fill series, so many of these species would really precipitate, polymerise or react further, or form too slowly to be seen, and none of that is considered.", "series": ["Exchange of hydroxide, oxide or water for C₂H₂O₄, to give M(III) with 1 × oxalate, at a net charge of 0", "Exchange of hydroxide, oxide or water for L, with a charge of 0, to give B(III) with 1 × L, at a net charge of 0", "Exchange of hydroxide, oxide or water for C₂H₂O₄, to give B(III) with n × oxalate, at a net charge of 0", "Exchange of hydroxide, oxide or water for C₂H₂O₄, to give B(III) with 1 × oxalate, at a net charge of q"], "method": {"solvent": "There are two models of the water, both inside a continuum. The fuller one gives each solute 12 explicit outer waters, beyond any that are bound to its centre. The other has no outer waters. The continuum has no hydrogen bonds, and hydrates small or highly charged ions too weakly, so without outer waters a reaction that neutralises charge is often too favourable by many powers of ten.", "structures": "The learned potential OrbMol-v2, with a cheap continuum and corrections from DFT, searched the number of bound waters, the donors, the protons' places, the shape and the conformation. The lowest forms were then relaxed in B3LYP-D4 by PySCF, in C-PCM water with SMD's radii, with def2-SVP on H to F, def2-TZVP on heavier atoms (less the main groups' f functions), and diffuse functions on N, chalcogens and halogens. They were ranked by their free energy in ωB97M-V, the main method, less 8 kJ/mol for each bound water, which is our estimate of its gain from outer waters. The lowest was given outer waters, as were any close second and any likely form with one or two more bound waters, which may last only among outer ones. The lowest of those was then taken, by that method and the potential's vibrations, or by DFT's own where those were in doubt. It's used in every method. The model with no outer waters uses the form from which that cluster was begun, which needn't be its own lowest. Except under its clusters, a species is described below as it is with no outer waters.", "outer_waters": "The learned potential searched about 250 arrangements of the outer waters on that form, and B3LYP-D4 relaxed the whole of the likeliest cluster in which the solute keeps its protons and ligands. Its vibrations are from one-sided differences of DFT's forces, less the potential's estimate of their anharmonic error. A solute X has the chemical potential of X(H₂O)₁₂, less that of (H₂O)₁₂ at a twelfth of the liquid's concentration. One minimum so stands for the liquid's many arrangements. Bound waters may come off as it relaxes, which leaves more than 12 outer ones, and those further ones are subtracted at water's own chemical potential. The solute's conformation isn't searched again among the waters, so it may keep an inner hydrogen bond that they would really open. A free ligand, or an ion with only water's ligands, usually has the mean of two or three independent searches. Any CCSD(T) value with outer waters is ωB97M-V's, plus what CCSD(T) changes in the reaction without them, in which each proton is for this counted as H₃O⁺ less H₂O. There is none if a species has another form among the waters.", "free_energies": "All methods share the terms for nuclear motion: a rigid rotor with B3LYP-D4's unscaled harmonic vibrations, from differences of its forces, with Grimme's free-rotor entropy for modes under about 100 cm⁻¹. Small imaginary wavenumbers, which waters' nearly free turns often give, count as real. The terms include the spin's multiplicity and the symmetry number, which for a complex and its clusters is that of its donors on the nearest ideal polyhedron, halved if it's chiral and its ligand isn't. A linear complex has the whole molecule's, if that is larger. Other forms, conformers and orbital degeneracy aren't counted. Solutes are at 1 mol/L, and water is the pure liquid.", "energies": "Final energies are single points by PySCF, in the def2-TZVPD basis with density fitting, in SMD's continuum of water at 25 °C, with SMD18's radii for Br and I and at least 2 Å for each metal. Elements past Kr have def2's scalar-relativistic core potentials, and there is no other relativity, no spin–orbit coupling and no counterpoise correction. The second continuum is C-PCM, with 1.2 times the van der Waals radii (1.32 Å for H, and at least 2.4 Å for metals) and no surface tensions. The values in a vacuum are on the same structures. There most ions with two or more negative charges don't bind their last electrons, which only the basis holds in. CCSD(T) is a composite estimate of its basis limit in a vacuum, with ωB97M-V's solvation energy added: Hartree–Fock in quadruple zeta, MP2's correlation extrapolated from triple and quadruple zeta (both by PySCF), and Psi4's DLPNO-CCSD(T) less its local MP2 in triple zeta, with its normal cut-offs, but for a tight one on pairs and looser ones on triples. The bases are jun-cc-pV(n+d)Z for H, B to F and Al to Cl, cc-pwCVnZ for the d block, and aug-cc-pwCVnZ less its highest diffuse shell for the heavier p block, with core potentials from Cu on. The d block's outer cores and the heavier p block's d shells are correlated, and other cores are frozen. On 14 small reactions of ours, the local approximation was 0.014 eV (0.6% of their mean size) from canonical CCSD(T) on average, and at most 0.04 eV (3%), and bound every complex a little too weakly.", "water": "With outer waters, a water molecule's chemical potential is the step from (H₂O)₁₂ to (H₂O)₁₃, by the means of about 16 searches of each. Without them, it's that of one molecule in the continuum, at 55.34 mol/L.", "properties": "Charges, spins and Wiberg's bond orders are of ωB97M-V's orbitals in SMD, in intrinsic atomic orbitals that are built on the free atoms' Hartree–Fock orbitals. The frontier levels are that calculation's too, where the lowest empty one is often a diffuse state, and the dipole is about the centre of mass.", "tests": "Of 464 species that were searched again with twice the starts, 13 came out over 14 kJ/mol lower with outer waters, which is 2.5 powers of ten in a constant, and 13 as much higher. The largest fall was 25 kJ/mol. Of 925 searches of outer waters on ions that had several, 1 ended over 25 kJ/mol above their middle one, or the lower of two. Such a stray is left out, but wouldn't be noticed in a complex with a ligand, which nearly always has only one. In 189 reactions with no outer waters, ωB97M-V/def2-QZVPPD was 2.9 kJ/mol from the main method on average (4.2% of their free energies' mean size). In 189 reactions with no outer waters, ωB97M-V by Psi4 was 0.9 kJ/mol from the main method on average (1.3% of their free energies' mean size).", "runs": "The runs below include those on rival forms, whose warnings needn't apply to the forms that are used."}, "doubts": ["Some of these results are doubtful; see the notes after them."], "free_energy's_parts_kJ_per_mol": {"ωB97M-V energy in a vacuum": 94.8, "ωB97M-V SMD solvation": -81.1, "B3LYP-D4 nuclear motion, with spin and symmetry": 13.0, "total with no outer waters": 26.7, "ωB97M-V change to the model with outer waters": -32.6, "total with 12 outer waters": -5.9}, "species": [{"species": "[B(OH)₃]", "spin": "singlet", "coordination_number": 3, "shape": "trigonal planar", "bonds_to_the_centre": [{"donor": "OH", "B3LYP-D4_lengths_Å": [1.371, 1.371, 1.371], "ωB97M-V_bond_orders": [0.99, 0.99, 0.99]}], "ωB97M-V_charges_e": {"B": 1.02, "OH, on average": -0.34}, "most_positive_proton": {"on": "O", "ωB97M-V_charge_e": 0.425, "B3LYP-D4_bond_length_Å": 0.969}, "ωB97M-V_levels_eV": {"highest filled": -11.843, "lowest empty": 0.612}, "ωB97M-V_dipole_D": 0.02, "ωB97M-V_SMD_solvation_energy_kJ_per_mol": -45.9, "CCSD_T1_diagnostic": 0.0114, "B3LYP-D4_zero_point_energy_kJ_per_mol": 124.5, "B3LYP-D4_symmetric_stretch_of_the_bonds_to_the_centre_cm⁻¹": 874, "symmetry_number": 6, "searched": {"relaxations by the learned potential": 264, "constitutions ranked by DFT": 4, "forms that DFT began to relax": 2}, "its_clusters_with_outer_waters": [{"hydrogen_bonds_given_to_the_outer_waters": 3, "hydrogen_bonds_taken_from_them": 3, "ωB97M-V_charge_on_them_e": 0.08, "B3LYP-D4_bonds_to_the_centre_Å": {"OH": [1.368, 1.369, 1.375]}, "ωB97M-V_chemical_potential_less_that_with_no_outer_waters_kJ_per_mol": 17.7}, {"hydrogen_bonds_given_to_the_outer_waters": 3, "hydrogen_bonds_taken_from_them": 3, "ωB97M-V_charge_on_them_e": 0.08, "B3LYP-D4_bonds_to_the_centre_Å": {"OH": [1.372, 1.372, 1.373]}, "ωB97M-V_chemical_potential_less_that_with_no_outer_waters_kJ_per_mol": 13.8}, {"hydrogen_bonds_given_to_the_outer_waters": 3, "hydrogen_bonds_taken_from_them": 3, "ωB97M-V_charge_on_them_e": 0.09, "B3LYP-D4_bonds_to_the_centre_Å": {"OH": [1.368, 1.373, 1.374]}, "ωB97M-V_chemical_potential_less_that_with_no_outer_waters_kJ_per_mol": 15.5}]}, {"species": "C₂H₂O₄", "spin": "singlet", "the_ligands'_movable_protons_are_on": {"carboxyl O": 2}, "most_positive_proton": {"on": "O", "ωB97M-V_charge_e": 0.444, "B3LYP-D4_bond_length_Å": 0.978}, "ωB97M-V_most_negative_donor's_charge_e": -0.55, "ωB97M-V_levels_eV": {"highest filled": -10.83, "lowest empty": 0.26}, "ωB97M-V_dipole_D": 4.28, "ωB97M-V_SMD_solvation_energy_kJ_per_mol": -45.9, "CCSD_T1_diagnostic": 0.0162, "B3LYP-D4_zero_point_energy_kJ_per_mol": 126.8, "symmetry_number": 1, "searched": {"relaxations by the learned potential": 176, "constitutions ranked by DFT": 1, "forms that DFT began to relax": 4}, "its_clusters_with_outer_waters": [{"hydrogen_bonds_given_to_the_outer_waters": 2, "hydrogen_bonds_taken_from_them": 3, "ωB97M-V_charge_on_them_e": 0.19, "ωB97M-V_chemical_potential_less_that_with_no_outer_waters_kJ_per_mol": -1.9}, {"hydrogen_bonds_given_to_the_outer_waters": 2, "hydrogen_bonds_taken_from_them": 2, "ωB97M-V_charge_on_them_e": 0.16, "ωB97M-V_chemical_potential_less_that_with_no_outer_waters_kJ_per_mol": -6.9}, {"hydrogen_bonds_given_to_the_outer_waters": 2, "hydrogen_bonds_taken_from_them": 4, "ωB97M-V_charge_on_them_e": 0.23, "ωB97M-V_chemical_potential_less_that_with_no_outer_waters_kJ_per_mol": -8.8}]}, {"species": "[B(C₂O₄)(OH)(H₂O)]", "spin": "singlet", "coordination_number": 4, "shape": "tetrahedral", "bonds_to_the_centre": [{"donor": "carboxyl O of C₂O₄", "B3LYP-D4_lengths_Å": [1.483, 1.489], "ωB97M-V_bond_orders": [0.69, 0.68]}, {"donor": "OH", "B3LYP-D4_lengths_Å": [1.387], "ωB97M-V_bond_orders": [0.96]}, {"donor": "H₂O", "B3LYP-D4_lengths_Å": [1.563], "ωB97M-V_bond_orders": [0.58]}], "ωB97M-V_charges_e": {"B": 0.99, "C₂O₄": -1.02, "OH": -0.35, "H₂O": 0.38}, "most_positive_proton": {"on": "O", "ωB97M-V_charge_e": 0.473, "B3LYP-D4_bond_length_Å": 0.977}, "ωB97M-V_levels_eV": {"highest filled": -10.687, "lowest empty": 0.42}, "ωB97M-V_dipole_D": 12.67, "ωB97M-V_SMD_solvation_energy_kJ_per_mol": -142.0, "CCSD_T1_diagnostic": 0.0148, "B3LYP-D4_zero_point_energy_kJ_per_mol": 190.2, "symmetry_number": 1, "searched": {"relaxations by the learned potential": 220, "constitutions ranked by DFT": 12, "forms that DFT began to relax": 9}, "other_forms": [{"form": "[B(C₂HO₄)(OH)₂]", "spin": "singlet", "shape": "trigonal planar", "donors": {"carboxyl O of C₂HO₄": 1, "OH": 2}, "the_ligands'_movable_protons_are_on": {"carboxyl O": 1}}, {"form": "[B(C₂HO₄)(OH)₂(H₂O)]", "spin": "singlet", "shape": "tetrahedral", "donors": {"carboxyl O of C₂HO₄": 1, "OH": 2, "H₂O": 1}, "the_ligands'_movable_protons_are_on": {"carboxyl O": 1}}], "B3LYP-D4_harmonic_wavenumbers_cm⁻¹": "87 114 183 244 322 330 348 361 453 493 538 578 613 671 725 777 837 893 942 957 1059 1241 1251 1334 1592 1804 1838 3669 3734 3811", "B3LYP-D4_atoms_Å": "B 0.000 0.000 0.000; O -0.686 1.321 -0.021; C -0.149 2.096 -0.941; O -0.485 3.221 -1.223; C 1.002 1.302 -1.609; O 1.049 0.114 -1.042; O 1.720 1.708 -2.491; O -0.777 -1.137 -0.168; O 0.689 -0.041 1.402; H -1.510 -1.206 0.460; H 1.124 -0.887 1.624; H 1.302 0.686 1.626", "forms_compared_with_outer_waters": {"about": "Each is from its own search, and as DFT left it. Their free energies are by ωB97M-V and the learned potential's vibrations, and are unsure by about 10 kJ/mol. ", "forms": [{"form": "[B(C₂O₄)(OH)(H₂O)]", "spin": "singlet", "shape": "tetrahedral", "donors": {"carboxyl O of C₂O₄": 2, "OH": 1, "H₂O": 1}, "free_energy_kJ_per_mol": 0}, {"form": "[B(C₂HO₄)(OH)₂]", "spin": "singlet", "shape": "trigonal planar", "donors": {"carboxyl O of C₂HO₄": 1, "OH": 2}, "the_ligands'_movable_protons_are_on": {"carboxyl O": 1}, "free_energy_kJ_per_mol": 66}]}, "its_clusters_with_outer_waters": [{"hydrogen_bonds_given_to_the_outer_waters": 3, "hydrogen_bonds_taken_from_them": 3, "ωB97M-V_charge_on_them_e": 0.27, "B3LYP-D4_bonds_to_the_centre_Å": {"carboxyl O of C₂O₄": [1.52, 1.53], "OH": [1.399], "H₂O": [1.467]}, "ωB97M-V_chemical_potential_less_that_with_no_outer_waters_kJ_per_mol": -31.8}], "the_first_cluster's_B3LYP-D4_atoms_Å": "B 0.000 0.000 0.000; O -1.209 0.752 -0.558; C -1.000 1.130 -1.786; O -1.755 1.778 -2.487; C 0.394 0.623 -2.224; O 0.924 -0.011 -1.207; O 0.893 0.793 -3.313; O -0.267 -1.311 0.409; O 0.536 0.866 1.056; H -0.648 -1.381 1.315; H 1.334 0.510 1.608; H 0.669 1.902 0.793; O 1.323 -3.550 -0.011; H 0.733 -2.778 0.149; H 1.821 -3.659 0.829; O 4.255 -1.476 1.140; H 5.206 -1.296 1.103; H 3.946 -1.579 0.199; O 1.406 -1.920 3.989; H 1.866 -2.624 3.478; H 0.478 -1.924 3.669; O 3.239 2.376 3.739; H 4.170 2.300 3.995; H 3.015 1.512 3.312; O -1.631 4.368 0.872; H -1.953 4.087 1.742; H -2.305 4.031 0.229; O 2.901 -3.565 2.320; H 3.430 -4.331 2.588; H 3.539 -2.900 1.967; O 0.784 3.234 0.405; H -0.087 3.680 0.585; H 1.465 3.691 0.966; O -1.207 -1.670 2.967; H -1.825 -2.413 3.059; H -1.665 -0.913 3.366; O 2.674 4.374 1.970; H 2.942 3.663 2.608; H 3.477 4.579 1.467; O 3.128 -1.886 -1.277; H 2.525 -2.586 -0.922; H 2.526 -1.127 -1.392; O 2.461 0.062 2.495; H 2.076 -0.623 3.110; H 3.161 -0.420 1.985; O -3.441 3.472 -0.994; H -4.166 2.967 -0.594; H -2.951 2.819 -1.539"}], "notes_on_the_results": {"doubts": ["[B(C₂O₄)(OH)(H₂O)]: Other clusters with outer waters were dropped as DFT relaxed them (in 1 attempt, a hydroxide or hydronium ion split off), so any that lasted may be untypical."]}, "run_times": ["a search by a learned potential (OrbMol-v2, with a cheap continuum), with single points by B3LYP-D4 in C-PCM water in PySCF, 3 runs (3 to 8 atoms): 18 to 67 s each on 8 vCPUs (AMD EPYC).", "relaxation of the likeliest forms by B3LYP-D4 in C-PCM water, in PySCF, 3 runs (3 to 8 atoms): 17 to 76 s each on 4 vCPUs (AMD EPYC).", "a search by a learned potential (OrbMol-v2, with a cheap continuum), with single points and forces by B3LYP-D4 in C-PCM water in PySCF (10 atoms): 71 s on 8 vCPUs (AMD EPYC).", "vibrations by B3LYP-D4 in C-PCM water, in PySCF, 5 runs (3 to 12 atoms): 5 to 438 s each on 4 vCPUs (AMD EPYC, Intel Xeon).", "def2-TZVPD single points in PySCF, in four functionals in SMD water, and in ωB97M-V also in C-PCM and a vacuum, 11 runs (3 to 15 atoms): 11 to 590 s each on 4 vCPUs (AMD EPYC).", "a search for forms with more bound waters by a learned potential (OrbMol-v2, with a cheap continuum), with single points by B3LYP-D4 in C-PCM water in PySCF (10 atoms): 23 s on 8 vCPUs (AMD EPYC).", "a search of outer waters by a learned potential (OrbMol-v2, with a cheap continuum), 8 runs (43 to 48 atoms): 538 to 1,225 s each on 32 vCPUs (AMD EPYC, Intel Xeon).", "relaxation with outer waters by B3LYP-D4 in C-PCM water, in PySCF, 8 runs (43 to 48 atoms): 279 to 1,237 s each on 16 vCPUs (AMD EPYC, Intel Xeon).", "vibrations with outer waters by B3LYP-D4 in C-PCM water, in PySCF, 8 runs (43 to 48 atoms): 801 to 1,628 s each on 32 vCPUs (AMD EPYC).", "def2-TZVPD single points in PySCF, in three functionals in SMD water, 3 runs (43 atoms): 969 to 1,005 s each on 8 vCPUs (AMD EPYC, Intel Xeon).", "def2-TZVPD single points in PySCF, in three functionals in SMD water, 5 runs (44 to 48 atoms): 649 to 993 s each on 16 vCPUs (AMD EPYC, Intel Xeon).", "a search by a learned potential (OrbMol-v2, with a cheap continuum), with single points and forces by B3LYP-D4 in C-PCM water in PySCF (15 atoms): 167 s on 16 vCPUs (Intel Xeon).", "relaxation of the likeliest forms by B3LYP-D4 in C-PCM water, in PySCF (15 atoms): 233 s on 8 vCPUs (AMD EPYC).", "vibrations by B3LYP-D4 in C-PCM water, in PySCF (15 atoms): 306 s on 16 vCPUs (Intel Xeon)."]}